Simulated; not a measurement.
{"formula": "SrRhPdAl5", "space_group": "Imm2", "property": "orbital make-up of the electronic states", "method": {"name": "r²SCAN, with Löwdin's projections of the states", "program": "our DFT code", "known_error": "In our tests on 61 crystals, our DFT code and VASP agreed within 0.05 eV on a centre and 1 point on a share nine times in ten, but another choice of orbitals often changes a share by 10 to 60% of itself, and typically moves a centre by 0.1 eV, or by 0.3 for an early metal's d and 0.7 for a metal's p."}, "notes": ["Our DFT code projects the states on free atoms' orbitals, made orthogonal by Löwdin's method, and our own script averages over energy, so counts and shares are approximate.", "A shell's centre is the mean energy of the middle 80% of its filled states, over all its element's atoms, and its marks are the means around their 10% and 90% points. Its count includes its share of the bonds, so a formally empty shell has one too.", "Energies are from the Fermi level, and states are counted down to −12 eV, or −17 for Al 3p. A shell may have gaps between its marks, so its centre is a mean and needn't be a level. Weight in a distant band can pull a mark far out, and the centre too.", "Densities of states are of both spins, and are converged to about 5%, except beside narrow peaks and in dips. Those at the Fermi level are averaged over about 0.1 eV, so beside a steep edge they take in its tail.", "The rest of the states lies in shells that aren't named, such as most elements' outer s, or in no orbital, as between the atoms. Most metals' empty p shells aren't projected on, so their neighbours' counts and shares take in part of that weight.", "The empty d shell of Sr is projected on for the shares, and not for the counts.", "The d shell of Sr is wide enough to take in part of the neighbours' states, so its weight at the Fermi level can be too high."], "values": {"filled_shells": {"Rh 4d": {"electrons_per_atom": 8.6, "centre_eV": -3.01, "lower_mark_eV": -4.6, "upper_mark_eV": -1.3}, "Pd 4d": {"electrons_per_atom": 9.3, "centre_eV": -4.22, "lower_mark_eV": -5.5, "upper_mark_eV": -2.6}, "Al 3p": {"electrons_per_atom": 2.2, "centre_eV": -3.17, "lower_mark_eV": -7.0, "upper_mark_eV": -0.5}}, "states_at_the_fermi_level_per_eV_per_atom": 0.4, "mean_states_per_eV_per_atom_in_ranges_from_the_fermi_level": {"−1.5 to 0 eV": 0.49, "−0.3 to 0 eV": 0.41, "0 to 0.3 eV": 0.37, "0 to 1.5 eV": 0.28}, "shares_at_the_fermi_level_percent": {"Al 3p": 56, "Rh 4d": 14, "Sr 4d": 12, "Pd 4d": 5, "the rest": 14}, "states_at_the_fermi_level_per_eV_per_atom_of_its_element": {"Sr 4d": 0.38, "Rh 4d": 0.44, "Pd 4d": 0.16, "Al 3p": 0.36}}, "structure": {"cell": {"a": 4.113, "b": 7.312, "c": 10.004}, "sites": [["Sr", "2a", 0, 0, 0], ["Rh", "2b", 0, 0.5, 0.2336], ["Pd", "2b", 0, 0.5, 0.7614], ["Al", "2b", 0, 0.5, 0.9994], ["Al", "4d", 0, 0.185, 0.659], ["Al", "4d", 0, 0.1914, 0.3418]], "relaxed_in": "r²SCAN", "starting_structure": "a calculated one from the Open Quantum Materials Database"}, "ground_state": {"method": "r²SCAN", "program": "our DFT code", "energy_above_hull_meV_per_atom": 21, "magnetic_order": "none"}, "notes_on_the_results": {"notes": ["Within 1.5 eV of the Fermi level the density of states, per eV and atom and averaged over about 0.1 eV, is highest (0.57) at −0.80 eV. Within 1.5 eV of the Fermi level it is lowest (0.24) at +1.40 eV."]}, "run_times": {"this_property": ["Our DFT code, r²SCAN single point with density of states, 2 runs (8 atoms, 10×10×10 k-mesh, 18×18×18 k-mesh for the density of states): 63 s each on 16 vCPUs (AMD EPYC).", "Of these, the runs added for the analysis of the shells (methods run: r²SCAN) used 17 vCPU-minutes.", "Of these, the runs added for the analysis of the Fermi level (methods run: r²SCAN) used 17 vCPU-minutes.", "A calculation may also rest on runs that weren't added for it."]}}